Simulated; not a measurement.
{"formula": "Ca2FeRh2", "space_group": "Immm", "property": "magnetic ground state among collinear orders", "method": {"name": "r²SCAN", "program": "dft", "known_error": "On metals of V to Ni other than oxides and halides in our tests, it told rightly whether a magnet has a net moment or is an antiferromagnet in 82 of 96, made strong magnets' net moments 14% too large on average, and gave moments to 13 of 22 that have no magnetic order. Its competing phases and elements may have used any of our builds. Put on one zero, their energies agreed within 0.13 meV per atom in nine of ten, but about one magnetic run in fifty ended in another state."}, "notes": ["The moments are spins alone, and a site's is that within a sphere whose radius is about 0.4 of its atom's shortest bond.", "r²SCAN puts the magnetic metals Cr, Fe and Co too low in energy beside many of their compounds, so one that has been made can seem unstable, most of all where that element is among its competing phases.", "Plain r²SCAN's moments in the antiferromagnetic metals that we tested were about right where the measured ones are large, but 1 to 2 μB too high where those are about 2 μB or less. Plain r²SCAN also gives moments, small or large, to many metals that have no magnetic order."], "caution": "Some of these results are doubtful; see the notes after them.", "structure": {"cell": {"a": 3.983, "b": 5.611, "c": 8.927}, "sites": [["Ca", "4i", 0, 0, 0.2932], ["Fe", "2b", 0, 0.5, 0.5], ["Rh", "4g", 0, 0.2633, 0]], "relaxed_in": "r²SCAN", "starting_structure": "a calculated one from the Alexandria database"}, "values": {"magnetic_order": "antiferromagnetic", "kind_of_order_is_decided_in_this_method": true, "net_moment_μB_per_formula_unit": 0.0, "site_moments_μB": {"Fe": [3.1, -3.1]}, "list_of_orders": [{"order": "the ground state's order (spins opposed in all of the Fe–Fe pairs at 3.94 Å, half at 5.64 Å and all at 5.69 Å)", "energy_meV_per_magnetic_atom": -86}, {"order": "spins opposed in none of the Fe–Fe pairs at 3.94 Å, half at 5.64 Å and all at 5.69 Å", "energy_meV_per_magnetic_atom": -57}, {"order": "spins opposed in all of the Fe–Fe pairs at 3.94 Å, half at 5.64 Å and none at 5.69 Å", "energy_meV_per_magnetic_atom": -38}, {"order": "spins opposed in none of the Fe–Fe pairs at 3.94 Å, all at 5.64 Å and none at 5.69 Å", "energy_meV_per_magnetic_atom": -22}, {"order": "parallel spins", "energy_meV_per_magnetic_atom": 0}]}, "ground_state": {"method": "r²SCAN", "program": "dft", "energy_above_hull_meV_per_atom": 19}, "notes_on_the_results": {"notes": ["By their coarse meshes of k-points, the list's energies can be several meV off.", "Spins are opposed in all of the Fe–Fe pairs at 3.98 Å and in all at 5.61 Å. The spins form alternating (110) layers, 3.2 Å apart.", "This is the lowest state found from seven collinear starts. The list's distances and energies, per Fe, are from rougher runs with fewer k-points, on the structure relaxed from parallel spins. With the two compared states relaxed and with the full k-points, this state lies 92 meV per Fe below parallel spins. The list leaves out the state without moments, which lies at +1652.", "By our own fit to the orders' energies, the couplings compete. So a non-collinear order, which this search leaves out, may be lower."]}}